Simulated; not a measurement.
{"formula": "HfSnO4", "space_group": "I4_1/a", "property": "band gap under pressure", "method": {"name": "r²SCAN, from cells of slightly less and more volume with the shape and atoms relaxed, at 0 K", "program": "dft", "known_error": "In our tests of r²SCAN on nine mostly stiff crystals without moments, the gap's dE/d ln V was on average 1.0 eV from the measured one and its dE/dP 7 meV per GPa, though a soft crystal's error per GPa can be many times that."}, "notes": ["The slopes leave out spin–orbit coupling, which can change them.", "The remaining notes are on the crystal's structure and ground state.", "The gap in r²SCAN is typically 20 to 30% too narrow, by our tests."], "caution": "Some of these results are doubtful; see the notes after them.", "values": {"gap_slope_with_pressure_meV_per_GPa": null, "gap_slope_with_log_volume_eV": null, "least_direct_gap_slope_with_log_volume_eV": -7.14, "hydrostatic_bulk_modulus_GPa": 198}, "structure": {"origin_choice": 2, "cell": {"a": 5.071, "c": 10.563}, "sites": [["Hf", "4a", 0, 0.25, 0.125], ["Sn", "4b", 0, 0.25, 0.625], ["O", "16f", 0.2072, 0.02, 0.2832]], "relaxed_in": "r²SCAN", "starting_structure": "a calculated one from the Open Quantum Materials Database"}, "ground_state": {"method": "r²SCAN", "program": "dft", "energy_above_hull_meV_per_atom": 88, "band_gap_eV": 3.83, "band_gap_with_spin_orbit_eV": 3.83, "magnetic_order": "none"}, "notes_on_the_results": {"notes": ["With 2% less and more volume (steps of 0.02 in ln V), and the shape and atoms relaxed, the pressure changes by +4.15 and −3.77 GPa, which is a bulk modulus of 198 GPa. Each 1% of volume changes a by 0.27% and c by 0.47%.", "The r²SCAN gap changes by +123 meV when squeezed and by −143 meV when stretched. Those make no single slope, as the top of the valence bands moves to another k-point when stretched. The squeezed side alone gives a dE/d ln V of −6.16 eV and the stretched side −7.15, and neither counts as a result.", "The least direct gap changes by +143 meV when squeezed and by −143 meV when stretched, so its dE/d ln V is −7.14 eV and its dE/dP is 36.1 meV per GPa.", "In this method a strain lowers the structure's energy, so it is mechanically unstable, and these results are for it with its symmetry kept.", "The remaining notes are on the crystal's structure and ground state.", "Another structure of this formula, one from Alexandria in space group I4_1md, lies 38 meV per atom below the crystal."]}, "run_times": {"this_property": ["r²SCAN relaxation in a fixed cell, 5 runs (12 atoms, 288 k-points): from 7 s (1 step) to 11 s (4 steps) on 16 vCPUs (AMD EPYC), summing to 42 s.", "r²SCAN single point with band energies, 3 runs (12 atoms, 75 k-points, bands at 24 k-points): 6 to 8 s each on 4 vCPUs (AMD EPYC), summing to 22 s.", "Together these used 13 vCPU-minutes."]}}